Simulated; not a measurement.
{"conductor": "NiAl (CsCl type)", "grain_boundary": "asymmetric 52.2° boundary (3 -4 0)/(2 -11 10) (Σ75)", "guest": "C", "series": ["One C atom in each repeat of the asymmetric 52.2° boundary (3 -4 0)/(2 -11 10) (Σ75) of NiAl (CsCl type)"], "method_of_the_energies": "Plane-wave PAW DFT in our DFT code, at 0 K, without vibrations or spin–orbit coupling. The periodic cell has 312 atoms, and two boundaries about 15 Å apart, which an inversion makes alike. r²SCAN relaxed its atoms (to 0.015 eV/Å, on a coarser mesh, and without the program's test for saddles) and its third vector. The energies are single points on a mesh of 18 k-points in the whole zone, in a single layer along the normal, with a Gaussian smearing of 0.15 eV extrapolated to none, and with the search for lower electronic states on. Those in PBEsol and RPBE are on r²SCAN's structures, scaled evenly to each method's own bulk volume. The plane waves fade out smoothly around 540 eV in r²SCAN, 510 eV in PBEsol and 510 eV in RPBE. The segregation energy is the cost of moving the guest to the boundary from the perfect crystal, so a negative one favours the boundary. In the perfect crystal the guest is taken as an added atom, and has the lowest of 3 forms that r²SCAN relaxed, in holes that a learned potential proposed. That cell is fixed, and has 144 sites and 84 k-points. Any of the host's formula units that are gained or lost count at the bulk's energy. The clean boundary has the same cutoffs and k-points.", "method_of_the_resistance": "Landauer transmission at zero bias between two semi-infinite perfect crystals, from plane-wave PAW DFT in our DFT code, in r²SCAN, PBEsol and LAK (the meta-GGA of Lebeda, Aschebrock and Kümmel), all on one structure. The junction's potential comes from a slab of 471 atoms, with about 15 Å or more of each crystal, k-points that span 38 Å or more, a Gaussian smearing of 0.1 eV and no search for lower electronic states. Each crystal's potential comes from a bulk run of its own. The plane waves fade out smoothly around 540 eV in r²SCAN, 510 eV in PBEsol and 570 eV in LAK. The conductance per area, G, is averaged over the electrons' energies at 300 K, with the atoms at rest, and is summed over 50 inequivalent k-points in r²SCAN, on a fixed mesh of 12×8. With G₁ and G₂ the perfect crystals' ballistic conductances, the specific resistance is 1/G − (1/G₁ + 1/G₂)/2, a formula that takes the arriving electrons' directions to be randomised. 1 fΩ m² is 10⁻¹⁵ Ω m². The junction is one boundary of the periodic cell, cut midway to the next on each side, and not relaxed again. The program's second, refined self-consistent run was left out.", "structure_found_by": "The clean boundary is the lowest that r²SCAN relaxed after a search on learned potentials. The learned potential PET-MAD relaxed one C atom in each of 209 of the boundary's holes, which gave 108 unlike sites that lie within 4 Å of its plane and beside a disturbed atom. This series takes that potential's three lowest, and others spread evenly over its ranks. This one was number 1 from the lowest, and r²SCAN relaxed it, with no annealing. The guests repeat with the cell.", "tests": "For three lone O and C atoms at such boundaries in Ru and Cu, finer meshes at the boundary changed the segregation energy by at most 0.025 eV (2.5%). A finer sum over k-points, with 15 Å of each crystal in place of 11, changed the added resistance by at most 3% of itself. Thicker grains weren't tested with a guest. Without one, grains about 1.7 times as thick changed the resistance by 7% in MoSi2, by 4% in Cu and by under 2% in seven other conductors. On 15 ordered grain boundaries in 11 conductors, 25 Å of each crystal in the slab changed the resistance by at most 0.5%. As a second code, SIESTA with TBtrans repeated 21 of our smaller general boundaries and faults in PBEsol, on the same structures and by the same formula. Of those, 9 had guests, and all were drawn at random. Our DFT code's whole resistance differed from SIESTA's by a median 0.9%, and by at most 19%.", "lab_check": "We found no usable measurement of what a known amount of an impurity adds to a boundary's resistance. On elemental metals' clean boundaries this method missed its lab check, as in earlier studies, since real polycrystals resisted up to several times as much. These energies haven't been compared with measurements.", "geometry": {"chosen": "At random, from the boundaries with unlike planes on the two sides that fit a small periodic cell, are turned by over 15° and lie over 10° from a symmetric one, leaving out those near Σ3 to Σ11. It stands for a general boundary, but isn't a draw from a real film's.", "lower grain": {"plane": "(3 -4 0)", "along_x": "[0 0 -1]"}, "upper grain": {"plane": "(2 -11 10)", "along_x": "[-1 -2 -2]"}, "disorientation_deg": 52.2, "that_smallest_equivalent_rotation's_axis_from_the_boundary's_normal_deg": 90, "sigma": 75, "largest_strain_of_either_grain_in_the_plane_percent": 0.0, "r²SCAN_lattice_constants_A": [2.864, 2.864, 2.864]}, "doubts": ["Some of these results are doubtful; see the notes after them."], "guests_per_nm2": 0.81, "segregation_energy_eV": {"r²SCAN": -2.02, "PBEsol": -1.97, "RPBE": -1.7}, "resistance": {"r²SCAN": {"specific_resistance_fOhm_m2": 0.775, "conductance_per_fOhm_m2": 0.573, "perfect_crystal's_ballistic_conductance_per_fOhm_m2": {"lower grain": 1.03, "upper grain": 1.04}, "percent_of_channels_reflected": {"lower grain": 44.1, "upper grain": 44.6}, "percent_that_must_reflect_for_want_of_a_channel_at_the_same_wavevector_of_this_cell": {"lower grain": 4.0, "upper grain": 4.0}, "change_in_the_resistance_on_every_other_k_point_percent": 1.2}, "PBEsol": {"specific_resistance_fOhm_m2": 0.74, "conductance_per_fOhm_m2": 0.5858, "perfect_crystal's_ballistic_conductance_per_fOhm_m2": {"lower grain": 1.03, "upper grain": 1.04}, "percent_of_channels_reflected": {"lower grain": 43.1, "upper grain": 43.6}, "percent_that_must_reflect_for_want_of_a_channel_at_the_same_wavevector_of_this_cell": {"lower grain": 3.0, "upper grain": 4.0}, "change_in_the_resistance_on_every_other_k_point_percent": 1.2}, "LAK": {"specific_resistance_fOhm_m2": 0.83, "conductance_per_fOhm_m2": 0.5551, "perfect_crystal's_ballistic_conductance_per_fOhm_m2": {"lower grain": 1.02, "upper grain": 1.04}, "percent_of_channels_reflected": {"lower grain": 45.8, "upper grain": 46.4}, "percent_that_must_reflect_for_want_of_a_channel_at_the_same_wavevector_of_this_cell": {"lower grain": 4.0, "upper grain": 5.0}, "change_in_the_resistance_on_every_other_k_point_percent": 1.2}}, "its_range_across_methods_as_percent_of_their_mean": 11.6, "resistivity_that_one_such_boundary_across_a_line_every_10_nm_would_add_uOhm_cm": {"r²SCAN": 7.75, "PBEsol": 7.4, "LAK": 8.3}, "the_clean_boundary": {"r²SCAN_energy_J_m2": 1.31, "specific_resistance_fOhm_m2": {"r²SCAN": 0.723, "PBEsol": 0.689, "LAK": 0.778}}, "added_resistance": {"fOhm_m2": {"r²SCAN": 0.052, "PBEsol": 0.051, "LAK": 0.053}, "as_percent_of_the_clean": {"r²SCAN": 7.2, "PBEsol": 7.4, "LAK": 6.8}, "agreement": "Every method has the resistance rise.", "fOhm_m2_on_every_other_k_point": {"r²SCAN": 0.058, "PBEsol": 0.057, "LAK": 0.056}}, "the_boundary": {"about": "In r²SCAN, against the perfect crystal with as many atoms. An atom is disturbed if its dozen or so nearest neighbours lie, as a root mean square, over 0.25 Å from their places on either side, where one of the wrong element counts as missing. Those counts, the distances and the holes are of the host's atoms alone. A guest's neighbours reach to 1.25 times its shortest bond to another element, allowing for the atoms' sizes.", "guests": [{"height_over_the_boundary's_plane_A": 0.6, "neighbours_A": [["Ni", 1.91], ["Ni", 1.91], ["Ni", 1.96], ["Al", 2.09], ["Al", 2.16], ["Al", 2.22]], "Voronoi_volume_A3": 8.5}], "the_guest_in_the_bulk": {"sort": "an added atom", "neighbours_A": [["Ni", 1.79], ["Ni", 1.79], ["Al", 2.04], ["Al", 2.04], ["Al", 2.04], ["Al", 2.04]], "Voronoi_volume_A3": 7.5}, "farthest_that_a_host_atom_moved_A": 0.3, "with_the_guests": {"repeat's_area_A2": 123.0, "excess_volume_A3_per_A2": 0.33, "disturbed_atoms_per_nm2": 43.9, "thickness_of_their_layer_A": 7.8, "change_in_pairs_within_2.67_A_per_nm2": {"Al–Al": 6.5, "Al–Ni": -31.7, "Ni–Ni": 17.9}, "shortest_distances_A": {"Al–Al": {"here": 2.6, "in_the_bulk": 2.86}, "Al–Ni": {"here": 2.26, "in_the_bulk": 2.48}, "Ni–Ni": {"here": 2.37, "in_the_bulk": 2.86}}, "roomiest_hole's_distance_to_its_atoms_A": {"here": 2.09, "in_the_bulk": 1.6}}, "clean": {"repeat's_area_A2": 123.0, "excess_volume_A3_per_A2": 0.29, "disturbed_atoms_per_nm2": 44.7, "thickness_of_their_layer_A": 6.8, "change_in_pairs_within_2.67_A_per_nm2": {"Al–Al": 7.3, "Al–Ni": -33.3, "Ni–Ni": 17.1}, "shortest_distances_A": {"Al–Al": {"here": 2.61, "in_the_bulk": 2.86}, "Al–Ni": {"here": 2.27, "in_the_bulk": 2.48}, "Ni–Ni": {"here": 2.38, "in_the_bulk": 2.86}}, "roomiest_hole's_distance_to_its_atoms_A": {"here": 2.08, "in_the_bulk": 1.6}}}, "structure": {"repeat_in_the_plane_A": [[8.5913, 0.0, 0.0], [-2.8638, 14.3188, 0.0]], "lower_crystal": {"fills_the_heights_below_A": -0.143, "vectors_A": [[-2.8638, 0.0, 0.0], [0.0, -14.3188, 0.0], [0.0, -4.0093, 0.5728]], "atoms_A": [["Ni", 4.296, 12.314, 0.286], ["Al", 2.864, 14.319, 0.0]]}, "atoms_between_A": [["Al", 5.724, -0.005, -0.002], ["Al", 0.0, 0.0, 0.0], ["Al", 2.867, 0.005, 0.002], ["Ni", 1.436, 12.303, 0.134], ["Ni", -1.425, 12.326, 0.149], ["Ni", 4.3, 12.293, 0.149], ["Al", -0.005, 10.304, 0.439], ["Al", 5.736, 10.301, 0.447], ["Al", 2.881, 10.295, 0.459], ["Ni", 1.418, 8.286, 0.836], ["Ni", -1.426, 8.279, 0.84], ["Ni", 4.308, 8.282, 0.845], ["Al", 2.851, 6.3, 1.159], ["Al", -0.007, 6.287, 1.159], ["Al", 5.732, 6.294, 1.178], ["Ni", 4.258, 4.314, 1.521], ["Ni", 7.173, 4.293, 1.542], ["Ni", 1.432, 4.289, 1.584], ["Al", -0.013, 2.292, 1.85], ["Al", 5.724, 2.303, 1.864], ["Al", 2.877, 2.303, 1.868], ["Ni", 4.307, 0.292, 2.066], ["Ni", 1.444, 0.31, 2.067], ["Ni", 7.153, 0.293, 2.068], ["Al", 2.867, 12.586, 2.158], ["Al", 5.755, 12.601, 2.177], ["Al", 0.002, 12.604, 2.178], ["Ni", 1.402, 10.584, 2.406], ["Ni", 4.338, 10.569, 2.422], ["Ni", -1.413, 10.579, 2.428], ["Al", 2.843, 8.6, 2.8], ["Al", -0.011, 8.59, 2.825], ["Al", 5.764, 8.578, 2.826], ["Ni", 1.401, 6.619, 3.138], ["Ni", 4.265, 6.604, 3.152], ["Ni", 7.188, 6.568, 3.188], ["Al", 5.671, 4.595, 3.446], ["Al", 0.026, 4.567, 3.558], ["Al", 2.801, 4.592, 3.596], ["Ni", 1.418, 2.544, 3.871], ["Ni", 7.161, 2.609, 3.942], ["Ni", 4.318, 2.631, 3.963], ["Al", -0.019, 0.599, 4.097], ["Al", 5.737, 0.62, 4.118], ["Al", 2.909, 0.61, 4.122], ["Ni", 4.309, 12.871, 4.122], ["Ni", 1.441, 12.892, 4.159], ["Ni", -1.384, 12.93, 4.217], ["Al", 2.86, 10.849, 4.326], ["Al", 5.806, 10.876, 4.406], ["Al", -0.002, 10.893, 4.427], ["Ni", 4.318, 8.894, 4.754], ["Ni", 1.352, 8.862, 4.852], ["Ni", -1.349, 8.863, 4.895], ["Al", 2.838, 6.96, 5.087], ["Al", 5.712, 6.927, 5.145], ["Al", 0.023, 6.753, 5.204], ["Ni", 6.991, 4.854, 5.327], ["Ni", 4.28, 4.913, 5.462], ["Al", 2.903, 2.799, 5.941], ["Al", 0.046, 3.03, 6.026], ["Al", 5.779, 2.882, 6.082], ["Ni", 1.376, 0.915, 6.089], ["Al", 2.933, 13.129, 6.104], ["Al", 5.694, 13.135, 6.138], ["Ni", 4.275, 11.121, 6.195], ["Ni", 7.201, 0.88, 6.219], ["Ni", 1.533, 11.116, 6.226], ["Al", 0.086, 13.209, 6.261], ["Ni", 4.418, 0.902, 6.309], ["Ni", -1.377, 11.216, 6.402], ["Al", 5.716, 9.151, 6.747], ["Al", 2.883, 9.154, 6.804], ["Al", 2.149, 5.154, 6.858], ["Ni", 1.298, 7.389, 7.179], ["Ni", -1.164, 7.445, 7.207], ["Ni", -0.175, 5.213, 7.22], ["Ni", 3.881, 6.967, 7.245], ["Al", 5.751, 5.361, 7.322], ["Al", 0.066, 9.546, 7.355], ["C", 5.658, 7.435, 7.929], ["Ni", 1.727, 3.13, 8.171], ["Al", 3.039, 11.383, 8.198], ["Ni", 5.473, 10.909, 8.231], ["Ni", 4.466, 13.357, 8.273], ["Ni", 0.613, 11.942, 8.286], ["Al", 0.222, 1.029, 8.288], ["Ni", 2.65, 0.409, 8.315], ["Al", -1.621, 12.711, 8.368], ["Al", 2.089, 14.015, 8.42], ["Al", 4.126, 2.379, 8.551], ["Ni", 6.441, 1.651, 8.603], ["Al", -0.632, 3.605, 8.862], ["Al", 3.384, 4.928, 9.144], ["Ni", 1.063, 5.685, 9.194], ["Ni", 5.658, 4.171, 9.296], ["Al", 7.215, 6.233, 9.311], ["Al", 2.463, 7.719, 9.311], ["Al", 6.146, 8.939, 9.491], ["Ni", 0.015, 8.241, 9.494], ["Ni", 4.788, 6.863, 9.535], ["Ni", 3.755, 9.776, 9.877], ["Al", 1.295, 10.301, 9.895], ["Ni", -1.12, 10.961, 9.992], ["Al", 5.055, 11.843, 10.251], ["Ni", 2.613, 12.437, 10.268], ["Al", 0.245, 13.108, 10.303], ["Ni", -2.124, 13.886, 10.361], ["Al", 6.959, 0.102, 10.474], ["Al", 2.235, 1.475, 10.479], ["Ni", 4.566, 0.772, 10.536], ["Ni", -0.109, 2.066, 10.682], ["Al", 1.383, 4.034, 10.907], ["Al", 6.128, 2.62, 10.937], ["Ni", 3.778, 3.332, 10.977], ["Ni", 7.595, 4.638, 11.128], ["Ni", 2.831, 6.05, 11.227], ["Al", 5.212, 5.337, 11.324], ["Al", 0.455, 6.697, 11.346], ["Ni", 6.647, 7.365, 11.411], ["Al", 4.254, 8.056, 11.582], ["Ni", 1.877, 8.704, 11.602], ["Al", -0.548, 9.355, 11.708], ["Ni", 5.663, 10.063, 11.829], ["Al", 3.223, 10.763, 12.023], ["Ni", 0.797, 11.43, 12.053], ["Al", -1.579, 12.129, 12.158], ["Ni", 4.606, 12.82, 12.371], ["Al", 2.223, 13.451, 12.419], ["Ni", -0.154, 14.149, 12.435], ["Al", 0.348, 0.472, 12.577], ["Ni", 1.838, 2.45, 12.742], ["Ni", 6.566, 1.085, 12.765], ["Al", 4.192, 1.758, 12.79], ["Al", -0.551, 3.077, 12.945], ["Al", 3.265, 4.437, 13.117], ["Ni", 5.657, 3.735, 13.118], ["Ni", 0.885, 5.078, 13.129], ["Al", 7.1, 5.766, 13.294], ["Ni", 4.707, 6.433, 13.437], ["Al", 2.327, 7.095, 13.452], ["Ni", -0.058, 7.773, 13.509], ["Al", 6.138, 8.438, 13.645], ["Ni", 3.748, 9.105, 13.784], ["Al", 1.352, 9.78, 13.829], ["Ni", -1.048, 10.468, 13.9], ["Al", 5.154, 11.124, 14.083], ["Ni", 2.753, 11.795, 14.222], ["Al", 0.358, 12.482, 14.262], ["Ni", -2.03, 13.143, 14.39], ["Al", 4.18, 13.797, 14.559], ["Ni", 4.663, 0.157, 14.613], ["Al", 2.275, 0.832, 14.648], ["Ni", -0.111, 1.484, 14.78], ["Al", 6.101, 2.151, 14.93], ["Ni", 3.729, 2.83, 14.956], ["Al", 1.344, 3.48, 14.984], ["Ni", 7.548, 4.154, 15.126]], "upper_crystal": {"fills_the_heights_above_A": 15.174, "vectors_A": [[-8.5913, 0.0, 0.0], [2.8638, -14.3188, 0.0], [3.8184, 1.3364, 0.1909]], "atoms_A": [["Ni", -1.043, 4.154, 15.126], ["Al", -3.43, 4.823, 15.221]]}}, "notes_on_the_results": {"doubts": ["Atoms in the middle between the two boundaries lie up to 0.2 Å from the crystal's sites, so the junction is strained where it meets the perfect crystals, and a longer cell may give other values.", "In r²SCAN, PBEsol and LAK: a crystal's potential in the slab strays from its bulk's by over 0.15 eV somewhere, so the slab may be too short."]}, "run_times": ["relaxations of the guest in the boundary's holes, on the learned potential PET-MAD (312 atoms): 1,334 s on 32 vCPUs (AMD EPYC).", "r²SCAN relaxation of the boundary with its guest, in our DFT code (312 atoms): 17 s on one H100.", "r²SCAN single points of the grains' perfect crystals, in our DFT code, 2 runs (2 atoms): 10 to 21 s each on one H200.", "r²SCAN relaxation of the clean boundary, in our DFT code (310 atoms): 15 s on one H200.", "relaxations of the guest in the perfect crystal's holes, on the learned potential PET-MAD (145 atoms): 88 s on 32 vCPUs (Intel Xeon).", "r²SCAN relaxation of the guest in the perfect crystal, in our DFT code, 3 runs (145 atoms): 11 to 16 s each on one H200.", "r²SCAN single point of the perfect supercell, in our DFT code, 2 runs (144 atoms): 7 to 56 s each on one H200.", "r²SCAN single point of the guest in the perfect crystal, in our DFT code (145 atoms): 69 s on one H200.", "PBEsol relaxation of the bulk, in our DFT code (2 atoms): 6 s on 16 vCPUs (AMD EPYC).", "PBEsol single point of the guest in the perfect crystal, in our DFT code (145 atoms): 37 s on one H200.", "PBEsol single point of the perfect supercell, in our DFT code (144 atoms): 54 s on one H200.", "RPBE relaxation of the bulk, in our DFT code (2 atoms): 6 s on 16 vCPUs (AMD EPYC).", "RPBE single point of the guest in the perfect crystal, in our DFT code (145 atoms): 38 s on one H200.", "RPBE single point of the perfect supercell, in our DFT code (144 atoms): 29 s on one H200.", "r²SCAN single point of the bicrystal with its guests, in our DFT code (312 atoms): 107 s on one H100.", "PBEsol single point of the bicrystal with its guests, in our DFT code (312 atoms): 41 s on one H100.", "PBEsol single points of the grains' perfect crystals, in our DFT code (2 atoms): 18 s on one H200.", "RPBE single point of the bicrystal with its guests, in our DFT code (312 atoms): 42 s on one H100.", "RPBE single points of the grains' perfect crystals, in our DFT code (2 atoms): 11 s on one H200.", "r²SCAN single point of the bicrystal, in our DFT code (310 atoms): 71 s on one H200.", "PBEsol single point of the bicrystal, in our DFT code (310 atoms): 29 s on one H200.", "RPBE single point of the bicrystal, in our DFT code (310 atoms): 30 s on one H200.", "r²SCAN transmission in our DFT code (471 atoms): 383 s on one H100.", "PBEsol transmission in our DFT code (471 atoms): 285 s on one H100.", "LAK transmission in our DFT code (471 atoms): 775 s on one H100.", "r²SCAN transmission in our DFT code (470 atoms): 350 s on one H200.", "PBEsol transmission in our DFT code (470 atoms): 267 s on one H200.", "LAK transmission in our DFT code (470 atoms): 378 s on one H200.", "r²SCAN relaxation of the boundary with its guests taken out again, in our DFT code (310 atoms): 29 s on one H100."]}